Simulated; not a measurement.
{"formula": "Sr3Ta6Si4O26", "space_group": "P-62m", "property": "point defect", "of": {"defect": "Ta vacancy"}, "method": {"name": "r²SCAN supercell at one k-point, searched from several starting structures in PBEsol, corrected for its size, and set against HSE06's band edges", "program": "VASP 6.6.1, with our DFT code for the band edges and the permittivity, and pydefect 0.10.1 for the correction"}, "notes": ["Charges from +3 to −5 were calculated, in a supercell of 117 atoms whose images lie 11.7 Å apart. There, at one mean-value k-point, away from Γ, VASP relaxed 81 defect structures with PBEsol, and then, with r²SCAN, the best at each charge that the defect held. A relaxation stops, often at its first step in the second functional, once it is predicted to gain under 4 meV more in the first or 8 meV in the second, and that gain is counted. One that runs out of steps may have up to 50 meV left. The size correction (after Kumagai and Oba) uses a static permittivity of 30 to 71 by axis.", "The remaining notes are on the crystal's structure and ground state.", "In a wide-gap oxide of Ti, V, Nb, Ta, Mo or W, the gap in r²SCAN is typically 0 to 15% below the measured edge of absorption, by our tests."], "caution": "Some of these results are doubtful; see the notes after them.", "structure": {"cell": {"a": 8.932, "c": 7.633}, "sites": [["Sr", "3f", 0.3993, 0, 0], ["Ta", "6i", 0.7616, 0, 0.255], ["Si", "4h", "1/3", "2/3", 0.2891], ["O", "2d", "1/3", "2/3", 0.5], ["O", "3f", 0.7848, 0, 0], ["O", "3g", 0.713, 0, 0.5], ["O", "6i", 0.187, 0, 0.2713], ["O", "12l", 0.1774, 0.6868, 0.2061]], "relaxed_in": "r²SCAN", "starting_structure": "a measured one from the Crystallography Open Database"}, "values": {"host_band_gap_eV": 4.71, "stable_charges": [3, 2, 0, -5], "further_charges_may_be_stable": true, "transition_levels": [{"charges": "+3/+2", "above_valence_band_eV": 1.06, "below_conduction_band_eV": 3.65}, {"charges": "+2/0", "above_valence_band_eV": 1.67, "below_conduction_band_eV": 3.03}, {"charges": "0/-5", "above_valence_band_eV": 2.23, "below_conduction_band_eV": 2.47}], "formation_energy_with_fermi_level_at_valence_band_top_eV": {"+3": 3.13, "+2": 4.18, "+1": 6.53, "0": 7.53, "-1": 9.8, "-2": 12.09, "-3": 14.34, "-4": 16.95, "-5": 18.71}, "formation_energy_with_fermi_level_in_mid_gap_eV": 6.94, "growth_for_these_energies": {"favours_the_defect": "most", "chemical_potentials_from_elements_at_0_K_eV": {"Ta": -8.44}, "in_equilibrium_with": ["O₂ gas at 1000 K and 1 bar", "solid SiO₂ from the Materials Project", "solid SrTa₂O₆ from the Materials Project", "solid SrSiO₃ from the Materials Project"]}, "opposite_growth": {"chemical_potentials_from_elements_at_0_K_eV": {"Ta": -0.6}, "in_equilibrium_with": ["solid SiO₂ from the Materials Project", "solid SrTa₂O₆ from the Materials Project", "solid Ta₅Si₃ from the Materials Project", "solid SrTa₄O₁₁ from the Materials Project"], "adds_to_formation_energy_eV": 7.84}, "unpaired_electrons": {"+3": 2, "+2": 1, "0": 1, "-5": 0}}, "ground_state": {"method": "r²SCAN", "program": "our DFT code", "energy_above_hull_meV_per_atom": 5, "magnetic_order": "none"}, "notes_on_the_results": {"notes": ["Aligned by the mean electrostatic potential, HSE06's valence-band top lies 0.74 eV below r²SCAN's, and its conduction-band bottom 0.26 eV above r²SCAN's, whose gap is 3.70 eV with the supercell's settings. These values leave out spin–orbit coupling, which narrows the ground state's gap by 0.04 eV. Unless it is said below, a deep level stays put while those edges move, so its depth changes by that edge's shift.", "The level (+2/0) takes more than one electron at once (negative U), and there the charge +1 lies 0.67 eV higher. The level (0/−5) takes more than one electron at once (negative U), and there the charge −1 lies 0.03 eV higher, −2 lies 0.09 eV higher, −3 lies 0.10 eV higher and −4 lies 0.47 eV higher.", "At a charge of −5, its 6 nearest O (at first 1.92 to 2.04 Å away) move by up to 0.6 Å outwards and 0.1 Å inwards. At a charge of 0, with one unpaired electron and 77% of the atoms' spin on two O, one O atom nearby moves 3.0 Å, into the empty site, and then has 2 O at 1.31 to 1.41 Å. At a charge of +2, with one unpaired electron and 86% of the atoms' spin on two O, one O atom nearby moves 2.5 Å, into the empty site, and then has 1 O at 1.41 Å, while one other O atom moves 1.4 Å, and 5 atoms have between them formed 3 O–O bonds of 1.31 to 1.48 Å. At a charge of +3, with two unpaired electrons and 86% of the atoms' spin on five O, one O atom nearby moves 2.9 Å, into the empty site, and then has 1 O at 1.39 Å, while one other O atom moves 1.5 Å, and 5 atoms have between them formed 3 O–O bonds of 1.32 to 1.49 Å.", "At a charge of −3 it or the atoms near it can rearrange, but the best such structure that was found misses being stable by 0.10 eV where it comes nearest: one O atom nearby moves 1.1 Å, and then has 1 O at 1.44 Å, while 5 other O atoms move 0.6 to 0.9 Å.", "These energies put the crystal 5 meV per atom above its competing phases of other formulas, which is within the functional's error, so it is taken as level with them, which narrows the chemical potentials' range or fixes them.", "At a charge of 0 the defect can capture an electron from the conduction-band bottom, which frees 2.44 eV. Its luminescence isn't settled, since with the atoms held the charge of −1 didn't stay on the defect, so these numbers are only for information. The atoms then rearrange, by 21.5 amu^½ Å in mass-weighted distance, and give 2.54 eV to phonons, which is more than that, so it gives off no light. Of that relaxation, 0.18 eV is the correction for the cell's size, mostly for the ions' polarisation beyond it. The motion and its forces are only those within the cell. An atom moves by 1.5 Å or more, so that distance is too long if a like site lies nearer. By the forces that set off that motion, the phonons' mean energy is 12 meV, and so the Huang–Rhys factor is 217. The two states' parabolas cross 0.00 eV up, which is the classical barrier to capture without light. Any error in HSE06's gap passes into these energies. This capture is at the level (0/−1), 2.27 eV above the valence-band top and 2.44 eV below the conduction-band bottom. That isn't among the levels above, since the state at a charge of −1 misses being stable by 0.03 eV where it comes nearest. In that state, with two unpaired electrons and 93% of the atoms' spin on two O, one O atom nearby moves 1.0 Å towards the site, and then has 1 O at 1.23 Å, while 3 other O atoms move 0.6 to 0.7 Å.", "At a charge of −1 at least one starting structure didn't settle, or rearranged the whole cell, and is left out. At a charge of −3 or above, the vacancy's holes can bond the anions around it in many ways. So further starting structures brought those anions together, or moved one towards the empty site. The most promising new structures, if any, were also relaxed in r²SCAN, and count where it finds them clearly lower. A still lower one isn't ruled out. At a charge of −5 the correction for the cell's size is 1.9 eV. It takes the charge as a point, and hasn't been tested here at so high a charge, so what rests on that state is less sure than usual.", "With the Fermi level at the valence-band top, Si on Ta's site and a distant vacancy of Si together cost 1.2 eV less, so there this vacancy may turn into such a pair.", "O₂ is taken as no richer than at 1000 K and 1 bar, and all else is at 0 K. With the Fermi level less than 0.97 eV below the conduction-band bottom its energy is below zero, so it would form until it had pushed the Fermi level back.", "The size correction reaches 1.9 eV, so the energy at a charge of −5 is less sure. By this method, the last hole at a charge of +3 is bound hardly more deeply, if at all, than one that traps itself in the perfect crystal, which gains 1.05 eV with its self-interaction avoided. So it may belong or pass to the host, and that charge may not be stable. Each charge's spin was chosen at a k-point that splits degenerate levels, and in PBEsol unless another came close there, so a higher one may be the true one. Only the nearest neighbours are listed, so longer bonds may be left out. In such a compound of Ta, HSE06's gap may be too wide as well as too narrow, and the levels' depths err with it. The edges' error also passes into the formation energies of charged states, and of those with a shallow or localised carrier."], "on_the_method": {"known_error": "This sort of defect wasn't checked systematically, but donors' levels deeper than 0.1 eV were 0.4 eV from measured ones on average, and anion vacancies' 0.6 eV; formation energies were 0.5 eV off for Schottky and Frenkel pairs, nearly all in halides, and a like calculation of neutral oxygen vacancies was 0.8 eV off."}}, "run_times": {"this_property": ["Our DFT code, HSE06 single point (39 atoms, 3×3×3 k-mesh): 2.5 min on 16 vCPUs (AMD EPYC).", "Our DFT code, r²SCAN single point with band energies (39 atoms, 4×4×4 k-mesh, bands at 4 k-points): 16 s on 16 vCPUs (AMD EPYC).", "Our DFT code, r²SCAN DFPT Γ-point phonons, permittivity and Born charges with their ground state (39 atoms, 3×3×3 k-mesh, further k-points of its own for the field's response): 2.7 min on 16 vCPUs (AMD EPYC).", "pydefect, finite-size charge corrections, 95 runs: 2 to 4 s each on 4 vCPUs (AMD EPYC), summing to 4.8 min.", "Its runs, timed or not, include those on the perfect crystal, and any on an element, but not those behind its hull of competing phases."]}}